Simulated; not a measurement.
{"formula": "La7Ni2S2", "space_group": "Imm2", "property": "electric field gradients and quadrupole couplings", "method": {"name": "r²SCAN", "program": "our DFT code", "known_error": "In our tests on 74 crystals, none a known magnet or with a U, 83 quadrupole couplings lay typically 10% from the measured ones, but small ones can be far off, and in four salts with nearly degenerate d orbitals Fe's Mössbauer splittings were mostly 1.6 to 3 times too large."}, "notes": ["The gradients are for atoms at rest. Vzz is the tensor's principal value of largest size. A coupling is the size of eQVzz/h, for the isotope's tabulated quadrupole moment Q (Stone, IAEA, INDC(NDS)-0833, 2021). A site's number counts its element's sites in the structure's order.", "The gradient at Ni is less sure than the known error says. In our repeats of gradients over 0.3 × 10²¹ V/m² that passed our other checks, our DFT code's and VASP's sizes differed by over a quarter at 17 of 48 sites of Ni and 12 of 44 of Ir, against 4% of all others.", "The remaining notes are on the crystal's structure and ground state.", "r²SCAN can give a metal moments that are too large, or that the real one lacks, and can choose the wrong order."], "caution": "Some of these results are doubtful; see the notes after them.", "structure": {"cell": {"a": 3.967, "b": 15.801, "c": 9.623}, "sites": [["La", "2a", 0, 0, 0], ["La", "4d", 0, 0.116, 0.4034], ["La", "4d", 0, 0.3141, 0.5957], ["La", "4d", 0, 0.3637, 0.2398], ["Ni", "4d", 0, 0.2483, 0.9151], ["S", "2a", 0, 0, 0.6774], ["S", "2b", 0, 0.5, 0.7402]], "relaxed_in": "r²SCAN", "starting_structure": "a guess, made by putting other elements into a structure that a learned potential had relaxed, and scaling its cell"}, "values": {"sites": {"La1": {"Vzz_1e21_V_per_m2": 12.2, "asymmetry": 0.49, "Vzz_axis": "along b", "isotope": "139La", "quadrupole_coupling_size_MHz": 60.6, "highest_NQR_line_MHz": 12.7}, "La2": {"Vzz_1e21_V_per_m2": 6.11, "asymmetry": 0.31, "Vzz_axis": "at 81° to its shortest bond (to Ni)", "isotope": "139La", "quadrupole_coupling_size_MHz": 30.4, "highest_NQR_line_MHz": 6.45}, "La3": {"Vzz_1e21_V_per_m2": -2.9, "asymmetry": 0.27, "Vzz_axis": "at 45° to its shortest bond (to Ni)", "isotope": "139La", "quadrupole_coupling_size_MHz": 14.5, "highest_NQR_line_MHz": 3.07}, "La4": {"Vzz_1e21_V_per_m2": 14.3, "asymmetry": 0.37, "Vzz_axis": "at 89° to its shortest bond (to S)", "isotope": "139La", "quadrupole_coupling_size_MHz": 71.4, "highest_NQR_line_MHz": 15.1}, "Ni": {"Vzz_1e21_V_per_m2": -5.66, "asymmetry": 0.76, "isotope": "61Ni", "quadrupole_coupling_size_MHz": 22.2, "highest_NQR_line_MHz": 12.1}, "S1": {"Vzz_1e21_V_per_m2": 2.21, "asymmetry": 0.82, "isotope": "33S", "quadrupole_coupling_size_MHz": 3.71, "highest_NQR_line_MHz": 2.05}, "S2": {"Vzz_1e21_V_per_m2": 0.73, "asymmetry": 0.64, "isotope": "33S", "quadrupole_coupling_size_MHz": 1.23, "highest_NQR_line_MHz": 0.655}}}, "ground_state": {"method": "r²SCAN", "program": "our DFT code", "energy_above_hull_meV_per_atom": 132, "magnetic_order": "ferromagnetic", "kind_of_order_is_decided_in_this_method": false}, "notes_on_the_results": {"notes": ["The run for the nuclei lost most of the crystal's weak moments, so its values aren't those of the magnetic state.", "At Ni, S1 and S2, a coarser mesh of k-points may change the gradient by up to a quarter, or by 0.04 × 10²¹ V/m² where it is small.", "Where the asymmetry is near 1, Vzz's sign and axis say little.", "The remaining notes are on the crystal's structure and ground state.", "The magnetic order is undecided, since a rougher run with opposed spins, which are slight within the atomic spheres, ended near or below parallel spins and wasn't followed up."]}, "run_times": {"this_property": ["Our DFT code, r²SCAN single point with electric field gradients, 2 runs (11 atoms, spin-polarised): 2.7 min (320 k-points) and 5.9 min (640 k-points) on 16 vCPUs (AMD EPYC)."]}}